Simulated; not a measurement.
{"formula": "Ca2AsPO7", "space_group": "Cm", "property": "orbital make-up of the electronic states", "method": {"name": "r²SCAN, with Löwdin's projections of the states", "program": "our DFT code", "known_error": "In our tests on 61 crystals, our DFT code and VASP agreed within 0.05 eV on a centre and 1 point on a share nine times in ten, but another choice of orbitals often changes a share by 10 to 60% of itself, and typically moves a centre by 0.1 eV, or by 0.3 for an early metal's d and 0.7 for a metal's p."}, "notes": ["Our DFT code projects the states on free atoms' orbitals, made orthogonal by Löwdin's method, and our own script averages over energy, so counts and shares are approximate.", "A shell's centre is the mean energy of the middle 80% of its filled states, over all its element's atoms, and its marks are the means around their 10% and 90% points. Its count includes its share of the bonds, so a formally empty shell has one too.", "What a shell has below the lowest energy that is counted, as in the 2s bands of N, O and F, is left out, so its count can be short.", "Energies are from the valence-band top, and states are counted down to −12 eV, or −17 for As 4s. A shell may have gaps between its marks, so its centre is a mean and needn't be a level. Weight in a distant band can pull a mark far out, and the centre too.", "The shares of the highest filled and the lowest empty state are means over any states that are degenerate with them. Those within 0.3 eV can differ, since a flatter band nearby can outweigh that state.", "The empty d shell of Ca is projected on for the shares, and not for the counts.", "The d shell of Ca is wide enough to take in part of the neighbours' states, so its weight in the filled states can be too high.", "The remaining notes are on the crystal's structure and ground state.", "The gap in r²SCAN is typically 20 to 30% too narrow, by our tests."], "caution": "Some of these results are doubtful; see the notes after them.", "values": {"filled_shells": {"As 4s": {"electrons_per_atom": 0.5, "centre_eV": -8.43, "lower_mark_eV": -9.9, "upper_mark_eV": -6.4}, "As 4p": {"electrons_per_atom": 1.2, "centre_eV": -4.73, "lower_mark_eV": -8.2, "upper_mark_eV": -2.5}, "P 3p": {"electrons_per_atom": 1.1, "centre_eV": -4.67, "lower_mark_eV": -7.9, "upper_mark_eV": -2.4}, "O 2p": {"electrons_per_atom": 5.1, "centre_eV": -2.32, "lower_mark_eV": -5.7, "upper_mark_eV": -0.4}}, "shares_within_0.3_eV_of_the_valence_band_top_percent": {"O 2p": 97, "Ca 3d": 2, "the rest": 1}, "shares_within_0.3_eV_of_the_conduction_band_bottom_percent": {"As 4s": 19, "O 2p": 17, "Ca 3d": 1, "P 3p": 1, "the rest": 61}, "shares_of_the_highest_filled_state_percent": {"O 2p": 98, "Ca 3d": 1, "the rest": 1}, "shares_of_the_lowest_empty_state_percent": {"As 4s": 17, "O 2p": 14, "P 3p": 1, "Ca 3d": 1, "the rest": 67}}, "structure": {"cell": {"a": 6.946, "b": 9.217, "c": 4.781, "beta": 100.84}, "sites": [["Ca", "4b", 0, 0.1928, 0], ["As", "2a", 0.2847, 0, 0.5874], ["P", "2a", 0.7253, 0, 0.4142], ["O", "2a", 0.148, 0, 0.2635], ["O", "2a", 0.5294, 0, 0.5433], ["O", "2a", 0.8857, 0, 0.6808], ["O", "4b", 0.2276, 0.363, 0.2344], ["O", "4b", 0.2668, 0.1523, 0.7683]], "relaxed_in": "r²SCAN", "starting_structure": "a calculated one from the Open Quantum Materials Database"}, "ground_state": {"method": "r²SCAN", "program": "our DFT code", "energy_above_hull_meV_per_atom": 25, "magnetic_order": "none"}, "notes_on_the_results": {"notes": ["The rest of the states lies in shells that aren't named, such as most elements' outer s, or in no orbital, as between the atoms. At the conduction-band bottom it is so large that the named shells are a poor description. Most metals' empty p shells aren't projected on, so their neighbours' counts and shares take in part of that weight."]}, "run_times": {"this_property": ["Our DFT code, r²SCAN single point with density of states, 2 runs (11 atoms, 150 k-points, 1,200-point k-mesh for the density of states): 27 s each on 16 vCPUs (AMD EPYC).", "Of these, the runs added for the analysis of the shells (methods run: r²SCAN) used 7.2 vCPU-minutes.", "Of these, the runs added for the analysis of the band edges (methods run: r²SCAN) used 7.2 vCPU-minutes.", "A calculation may also rest on runs that weren't added for it."]}}